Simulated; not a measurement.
{"formula": "MnNi9Sb2", "space_group": "P4/mmm", "property": "Bader charges", "method": {"name": "r²SCAN, with Bader's analysis of the density", "program": "our DFT code", "known_error": "In our tests on over 100 crystals, our DFT code's and VASP's mean charges of an element differed by 0.01 e in the median, and by about 0.3 e at most, in perchlorates, where our DFT code's match a calculation with all the electrons."}, "notes": ["Sites are numbered by element in the order of the structure's list, and are given only where an element's atoms differ by 0.05 e or more.", "A Bader charge is not an oxidation state: in a salt it's usually smaller, and in an alloy it also counts how the atoms share the space.", "Our own script averages the atoms' charges, and gives any maximum of the density on a bond between two like atoms of a non-metal or metalloid to those atoms.", "Electrons between the atoms, as in an electride, count as an atom's unless the density has a maximum there.", "The values leave out spin–orbit coupling.", "The remaining notes are on the crystal's structure and ground state.", "r²SCAN can give a metal moments that are too large, or that the real one lacks, and can choose the wrong order."], "caution": "The crystal's structure or ground state is in some doubt; see the notes after the results.", "values": {"mean_charges_e": {"Mn": 0.7, "Ni": -0.15, "Sb": 0.32}, "charges_of_unlike_sites_e": {"Ni1": -0.15, "Ni2": -0.1, "Ni3": -0.13, "Ni4": -0.18}, "mean_basin_volumes_Å3": {"Mn": 10.3, "Ni": 11.5, "Sb": 16.1}}, "structure": {"cell": {"a": 3.661, "c": 10.876}, "sites": [["Mn", "1a", 0, 0, 0], ["Ni", "1c", 0.5, 0.5, 0], ["Ni", "2e", 0, 0.5, 0.5], ["Ni", "2h", 0.5, 0.5, 0.3327], ["Ni", "4i", 0, 0.5, 0.1578], ["Sb", "2g", 0, 0, 0.3267]], "relaxed_in": "r²SCAN", "starting_structure": "a calculated one from the Alexandria database"}, "ground_state": {"method": "r²SCAN", "program": "our DFT code", "energy_above_hull_meV_per_atom": 25, "magnetic_order": "ferromagnetic", "kind_of_order_is_decided_in_this_method": false}, "notes_on_the_results": {"notes": ["The remaining notes are on the crystal's structure and ground state.", "The magnetic order is undecided, since the lowest states are too close to rank with confidence."]}, "run_times": {"this_property": ["Our DFT code, r²SCAN single point with Bader charges (12 atoms, 784 k-points, spin-polarised): 63 s on 16 vCPUs (AMD EPYC)."]}}